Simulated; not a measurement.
{"formula": "ScCrRh14", "space_group": "P4/mmm", "property": "orbital make-up of the electronic states", "method": {"name": "r²SCAN, with Löwdin's projections of the states", "program": "our DFT code", "known_error": "In our tests on 61 crystals, our DFT code and VASP agreed within 0.05 eV on a centre and 1 point on a share nine times in ten, but another choice of orbitals often changes a share by 10 to 60% of itself, and typically moves a centre by 0.1 eV, or by 0.3 for an early metal's d and 0.7 for a metal's p."}, "notes": ["Our DFT code projects the states on free atoms' orbitals, made orthogonal by Löwdin's method, and our own script averages over energy, so counts and shares are approximate.", "A shell's centre is the mean energy of the middle 80% of its filled states, over all its element's atoms, and its marks are the means around their 10% and 90% points. Its count includes its share of the bonds, so a formally empty shell has one too.", "Energies are from the Fermi level, and states are counted down to −12 eV, or −17 for Sc 3d and Cr 3d. A shell may have gaps between its marks, so its centre is a mean and needn't be a level. Weight in a distant band can pull a mark far out, and the centre too.", "Densities of states are of both spins, and are converged to about 5%, except beside narrow peaks and in dips. Those at the Fermi level are averaged over about 0.1 eV, so beside a steep edge they take in its tail.", "The rest of the states lies in shells that aren't named, such as most elements' outer s, or in no orbital, as between the atoms. Most metals' empty p shells aren't projected on, so their neighbours' counts and shares take in part of that weight.", "The d shell of Sc is wide enough to take in part of the neighbours' states, so its weight in the filled states and at the Fermi level can be too high.", "The remaining notes are on the crystal's structure and ground state.", "r²SCAN puts the magnetic metals Cr, Fe and Co too low in energy beside many of their compounds, so one that has been made can seem unstable, most of all where that element is among its competing phases.", "r²SCAN can give a metal moments that are too large, or that the real one lacks, and can choose the wrong order."], "values": {"filled_shells": {"Sc 3d": {"electrons_per_atom": 1.8, "centre_eV": -2.69, "lower_mark_eV": -5.0, "upper_mark_eV": -0.6}, "Cr 3d": {"electrons_per_atom": 4.8, "centre_eV": -2.16, "lower_mark_eV": -4.6, "upper_mark_eV": -0.5}, "Rh 4d": {"electrons_per_atom": 8.2, "centre_eV": -2.98, "lower_mark_eV": -5.3, "upper_mark_eV": -0.7}}, "states_at_the_fermi_level_per_eV_per_atom": 1.05, "mean_states_per_eV_per_atom_in_ranges_from_the_fermi_level": {"−1.5 to 0 eV": 1.31, "−0.3 to 0 eV": 1.07, "0 to 0.3 eV": 1.2, "0 to 1.5 eV": 0.91}, "shares_at_the_fermi_level_percent": {"Rh 4d": 88, "Cr 3d": 5, "Sc 3d": 2, "the rest": 6}, "states_at_the_fermi_level_per_eV_per_atom_of_its_element": {"Sc 3d": 0.29, "Cr 3d": 0.8, "Rh 4d": 1.05}}, "structure": {"cell": {"a": 5.39, "c": 7.689}, "sites": [["Sc", "1a", 0, 0, 0], ["Cr", "1c", 0.5, 0.5, 0], ["Rh", "1b", 0, 0, 0.5], ["Rh", "1d", 0.5, 0.5, 0.5], ["Rh", "2e", 0, 0.5, 0.5], ["Rh", "2f", 0, 0.5, 0], ["Rh", "8r", 0.2528, 0.2528, 0.2542]], "relaxed_in": "r²SCAN", "starting_structure": "a calculated one from the Alexandria database"}, "ground_state": {"method": "r²SCAN", "program": "our DFT code", "energy_above_hull_meV_per_atom": 40, "magnetic_order": "antiferromagnetic"}, "notes_on_the_results": {"notes": ["Within 1.5 eV of the Fermi level the density of states, per eV and atom and averaged over about 0.1 eV, is highest (1.64) at −1.45 eV. Within 1.5 eV of the Fermi level it is lowest (0.35) at +1.40 eV."]}, "run_times": {"this_property": ["Our DFT code, r²SCAN single point with density of states (32 atoms, 147 k-points, 720-point k-mesh for the density of states, spin-polarised): 2.3 min on 16 vCPUs (Intel Xeon)."]}}